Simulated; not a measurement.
{"formula": "RbTiTe2", "space_group": "C2/c", "property": "Bader charges", "method": {"name": "r²SCAN+rVV10, with Bader's analysis of the density", "program": "our DFT code", "known_error": "In our tests on over 100 crystals, our DFT code's and VASP's mean charges of an element differed by 0.01 e in the median, and by about 0.3 e at most, in perchlorates, where our DFT code's match a calculation with all the electrons."}, "notes": ["A Bader charge is not an oxidation state: in a salt it's usually smaller, and in an alloy it also counts how the atoms share the space.", "Our own script averages the atoms' charges, and gives any maximum of the density on a bond between two like atoms of a non-metal or metalloid to those atoms.", "The values leave out spin–orbit coupling.", "The remaining notes are on the crystal's structure and ground state.", "Without a U, the gap in r²SCAN+rVV10 of a compound with moments on an open d shell can be several times too narrow.", "r²SCAN+rVV10 can choose the wrong magnetic order, or give one to a crystal that really has none."], "caution": "The crystal's structure or ground state is in some doubt; see the notes after the results.", "structure": {"cell": {"a": 8.01, "b": 13.048, "c": 6.389, "beta": 114.44}, "sites": [["Rb", "4e", 0, 0.1415, 0.25], ["Ti", "4e", 0, 0.5031, 0.25], ["Te", "8f", 0.2094, 0.3856, 0.1148]], "relaxed_in": "r²SCAN+rVV10", "starting_structure": "a calculated one from the Alexandria database"}, "values": {"mean_charges_e": {"Rb": 0.82, "Ti": 1.37, "Te": -1.09}, "mean_basin_volumes_Å3": {"Rb": 31.3, "Ti": 13.6, "Te": 53.5}}, "ground_state": {"method": "r²SCAN+rVV10", "program": "our DFT code", "energy_above_hull_meV_per_atom": 24, "magnetic_order": "antiferromagnetic", "kind_of_order_is_decided_in_this_method": false}, "notes_on_the_results": {"notes": ["The remaining notes are on the crystal's structure and ground state.", "The magnetic order is undecided, since the lowest states are too close to rank with confidence."]}, "run_times": {"this_property": ["Our DFT code, r²SCAN+rVV10 single point with Bader charges (16 atoms, 80 k-points, spin-polarised): 63 s on 16 vCPUs (Intel Xeon)."]}}